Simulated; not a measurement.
{"formula": "SrAs2O4", "space_group": "C2", "property": "spin–orbit splittings at the band edges", "method": {"name": "r²SCAN with spin–orbit coupling", "program": "dft", "known_error": "In our tests on 11 semiconductors with no atom heavier than tellurium, r²SCAN's split-off energies were typically 5% under the measured ones (in Carrier and Wei, arXiv:cond-mat/0403409), while its gaps are usually too narrow, and its spin splittings have had only one test against measurement (Sakano et al., arXiv:1205.3005)."}, "notes": ["The bands, and so the gap, were made self-consistent with spin–orbit coupling, with no atom moved.", "Coordinates of k are in the reciprocal axes of the conventional cell.", "The remaining notes are on the crystal's structure and ground state.", "The gap in r²SCAN+rVV10 is typically 20 to 30% too narrow, by our tests."], "caution": "The crystal's structure or ground state is in some doubt; see the notes after the results.", "structure": {"cell": {"a": 17.57, "b": 4.435, "c": 6.315, "beta": 93.12}, "sites": [["Sr", "4c", 0.2462, 0, 0.2501], ["As", "4c", 0.0954, 0.4641, 0.4253], ["As", "4c", 0.0915, 0.9651, 0.7835], ["O", "4c", 0.1049, 0.5706, 0.7074], ["O", "4c", 0.1067, 0.0702, 0.5047], ["O", "4c", 0.1821, 0.0103, 0.8969], ["O", "4c", 0.1896, 0.5083, 0.3677]], "relaxed_in": "r²SCAN+rVV10", "starting_structure": "a guess, made by putting other elements into another crystal's structure, and relaxing or resizing it with learned potentials"}, "values": {"r²SCAN_gap_without_the_coupling_eV": 4.21, "r²SCAN_gap_with_the_coupling_eV": 4.21, "valence_top_at": "Γ", "conduction_bottom_at": "zone-boundary point k = (1, 0, −0.5)", "valence_spin_splitting_meV": 0, "valence_spin_splitting_coefficient_α_eV_Å": "under 0.05", "conduction_spin_splitting_meV": 0, "conduction_spin_splitting_coefficient_α_eV_Å": "under 0.05"}, "ground_state": {"method": "r²SCAN+rVV10", "program": "dft", "energy_above_hull_meV_per_atom": 13, "magnetic_order": "none"}, "notes_on_the_results": {"notes": ["Without the coupling, neither edge is a threefold level that lies clear of the other bands, so no split-off energy is given.", "Spins at the valence edge: the band's two branches lie within 1 meV of each other. Near Γ they have no splitting that is linear in k, or one with a coefficient under 0.05 eV Å. The fit gives about 0.008, which is too small to be resolved here.", "Spins at the conduction edge: the band's two branches lie within 1 meV of each other. Near the zone-boundary point k = (1, 0, −0.5) they have no splitting that is linear in k, or one with a coefficient under 0.05 eV Å. The fit gives about 0.038, which is too small to be resolved here.", "The remaining notes are on the crystal's structure and ground state.", "Learned potentials relaxed some other structures of this formula and put them higher, and DFT didn't calculate them, so one may still be lower."]}, "run_times": {"this_property": ["r²SCAN single point, 2 runs (14 atoms): 13 s (36 k-points) and 34 s (162 k-points) on 4 vCPUs (AMD EPYC).", "r²SCAN single point with band energies (14 atoms, 36 k-points, bands at 88 k-points): 15 s on 16 vCPUs (AMD EPYC).", "r²SCAN single point with band energies (14 atoms, 36 k-points, bands at 47 k-points): 25 s on 4 vCPUs (AMD EPYC).", "r²SCAN+SOC single point with band energies (14 atoms, 36 k-points, with a search for the band edges over many further k-points): 47 s on 16 vCPUs (AMD EPYC).", "Together these used 21 vCPU-minutes."]}}